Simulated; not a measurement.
{"film": "amorphous In–Ga–Zn oxide (In:Ga:Zn = 4:2:3)", "defect": "one added H", "method": "Plane-wave PAW DFT in VASP 6.6.1, with the potentials In_d, Ga_d_GW, Zn, O and H, at 450 eV, in a periodic amorphous cell of about 72 metal atoms, made self-consistent at the one k-point (¼, ¼, ¼). Each run begins with a rough one in PBEsol, which in a charged cell gives a BRMIX warning, as it starts from neutral atoms. Every run is a single point at a structure that r²SCAN relaxed in our DFT code, in a cell that a learned potential had quenched. A defect's structure is a minimum from a search about one site. It needn't be the lowest there, nor its charge the stable one. The cell has one defect for about 100 O, and a uniform background cancels any charge. Its O are matched to the perfect film's by the least movement, which also names any vacant site, and a distance from the defect is from the nearest of that site and its H. r²SCAN and LAK are meta-GGAs, and HSE06 is a screened hybrid. A quadrupole coupling, as NMR sees it, is C_Q = eQV_zz/h, where V_zz is the largest principal value in size of the electric field gradient at the nucleus, with the atoms at rest and no spin. η is that tensor's asymmetry, from 0 to 1, and near 1 the sign of C_Q means little. Q is 2.85783 for ²H, −25.58 for ¹⁷O, 772 for ¹¹⁵In, 107 for ⁷¹Ga and 122 for ⁶⁷Zn, in mb (Pyykkö, Mol. Phys. 116, 1328, 2018), the last good to 8%. The cores are frozen, so their polarisation is left out. The atoms described are any H, any hydroxyl's O, the nearest metal to any H on metal and, where electrons are trapped, the nearby metal or pair of metals whose spheres gain most s electrons in r²SCAN. Beside an H, those must also match the metals that hold the electrons in our DFT code. If that leaves no O or no metal, the most changed one is added, which is that within 4 Å whose 1s level the defect moves most, up or down. In, Ga and Zn count as bonded to O within 2.65, 2.35 and 2.5 Å, and to H within 2.45, 2.2 and 2.25, and H to O within 1.3.", "film's_making": "The film is modelled by 6 cubic, periodic and stoichiometric cells of 168 atoms, with no surface and no hydrogen of their own. A learned potential cooled each from a melt, at 10 K/ps from 1,900 to 700 K, at no pressure. 2 more of this film's cells were dropped for beginning to crystallise. r²SCAN relaxed the cells to zero pressure, though a cube keeps a shear stress of about 1 GPa, and aged them: it put a vacancy (neutral, and +2) or a proton at each O, or a hydride beside each metal atom, relaxed, undid that and relaxed again, and kept any form that was over 0.04 eV lower with no O–O or metal–metal bond. A wider search can still find lower ones. A sputtered or ALD film isn't made so, and its structure may differ.", "known_errors": "Against PySCF's r²SCAN with all electrons in 11 small molecules, the gradients at In, Ga and Zn were on average 10 to 12% too small with the usual potentials, and 2 to 4% with semicore ones, which free the next s and p shells. With either they were about 4% too small at O, and 3% too large at H. In four cells of amorphous InGaZnO₄, semicore potentials raised In's by 10%, Ga's by 9% and Zn's by 4%. No value here is corrected for that. In five defects' cells with the usual potentials, a cutoff of 600 eV or four k-points moved an element's in r²SCAN by under 1% on average. No larger cell was tried, and no second code has repeated a film.", "lab_check": "Against seven measured couplings of Zn, Ga and O in crystalline oxides and hydroxides, r²SCAN's median miss was 20%, which misses our bar of 15%, LAK's 20% and HSE06's 18%. r²SCAN's were 20 to 26% too small at three Ga, 43% at the one Zn, and up to 17% too large at three O. With semicore potentials, which we tried afterwards, its median miss was 18%. We found none at In or H, or in a film.", "series": "Quadrupole couplings: added H atoms in amorphous In–Ga–Zn oxide (In:Ga:Zn = 4:2:3)", "cell": {"name": "cell 1, site 167", "atoms_with_no_defect": "In32 Ga16 Zn24 O96", "side_Å": 12.83, "film's_density_g/cm³": 6.04}, "charge": "−1", "hydrogen_is": "H on metal", "atoms_within_4_Å_of_the_defect_or_described_below,_by_their_numbers_in_this_cell,_xyz_in_Å": "H 168: 0.00 0.00 0.00; In 11: -1.51 1.01 -0.04; In 19: 1.67 1.16 0.07; Ga 38: 0.81 -1.58 -1.21; O 167: -0.72 -2.10 -0.29; O 88: 2.15 -0.86 -0.12; O 103: 0.17 2.11 -1.13; O 160: -1.62 -0.16 2.03; O 149: 0.51 1.77 1.88; In 10: -0.44 -1.93 1.74; O 90: -2.02 0.27 -1.95; O 128: 0.56 -0.79 -2.86; O 112: 1.24 -1.01 2.72; In 25: -0.16 0.64 3.44; O 80: 2.57 1.38 -2.00; O 132: -1.84 3.02 0.62; In 4: 0.75 1.41 -3.21; O 130: -3.68 0.60 0.10; Ga 34: -0.29 3.39 1.68; In 9: 2.86 -1.96 1.58; O 105: 1.65 -3.19 -1.49; Zn 70: -3.54 -0.61 1.59", "about_this_form": ["This form came from a search for H on metal, which usually isn't the lowest at this charge: in r²SCAN a hydroxyl beside a metal–metal bond is often lower."], "nuclei": [{"nucleus": "²H of atom 168", "is": "an H on metal", "neighbours_(and_how_many_O_each_metal_has)": "In at 1.82 Å (5 O), In at 2.03 Å (5 O), Ga at 2.15 Å (4 O); nearest O at 2.24 and 2.32 Å", "C_Q_MHz": {"r²SCAN": 0.042, "LAK": 0.044, "HSE06": 0.044}, "η": {"r²SCAN": 0.62, "LAK": 0.64, "HSE06": 0.6}}, {"nucleus": "¹⁷O of atom 103", "is": "the most changed O within 4 Å", "neighbours_(and_how_many_O_each_metal_has)": "In at 2.10 Å (6 O), In at 2.15 Å (5 O), In at 2.27 Å (6 O), In at 2.28 Å (5 O)", "from_the_defect_Å": 2.4, "in_the_perfect_film": "In at 2.10 Å (5 O), In at 2.16 Å (5 O), In at 2.24 Å (6 O), In at 2.32 Å (6 O)", "moved_from_there_Å": 0.23, "in_the_perfect_film_in_r²SCAN": {"C_Q_MHz": -1.95, "η": 0.92}, "C_Q_MHz": {"r²SCAN": -1.35, "LAK": -1.33, "HSE06": -1.36}, "η": {"r²SCAN": 0.87, "LAK": 0.81, "HSE06": 0.89}}, {"nucleus": "¹¹⁵In of atom 11", "is": "the nearest metal to an H on metal", "neighbours": "O at 2.12, 2.14, 2.21, 2.28 and 2.37 Å; H at 1.82 Å; nearest metal Zn at 3.06 Å", "from_the_defect_Å": 1.82, "in_the_perfect_film": "O at 2.09, 2.13, 2.16, 2.18 and 2.18 Å; nearest metal Zn at 2.99 Å", "moved_from_there_Å": 0.05, "in_the_perfect_film_in_r²SCAN": {"C_Q_MHz": 202, "η": 0.17}, "C_Q_MHz": {"r²SCAN": -174, "LAK": -176, "HSE06": -182}, "η": {"r²SCAN": 0.89, "LAK": 0.87, "HSE06": 0.89}}], "other_atoms_within_4_Å": {"columns": "the atom (and its neighbours), its distance from the defect in Å, C_Q in MHz in the perfect film in r²SCAN, the same here in r²SCAN, LAK and HSE06, and η here in r²SCAN", "rows": ["In 19 (5 O and 1 H, was 5 O) 2.03 -130 141 140 148 0.19", "Ga 38 (4 O and 1 H, was 4 O) 2.15 12.9 -7.0 -7.0 -7.1 0.68", "O 167 (In2Ga) 2.24 4.21 5.86 5.56 6.07 0.20", "O 88 (In2Ga) 2.32 4.44 4.13 3.88 4.35 0.40", "O 160 (In3Zn) 2.60 -2.37 2.64 2.50 2.79 0.57", "O 149 (In2Ga) 2.63 5.43 5.49 5.10 5.70 0.28", "In 10 (5 O) 2.64 153 133 132 139 0.14", "O 90 (In2Ga) 2.83 4.68 4.24 3.85 4.53 0.32", "O 128 (In3Ga) 3.02 -2.70 -2.62 -2.47 -2.70 0.43", "O 112 (In3Zn) 3.15 2.46 2.21 2.07 2.36 0.89", "In 25 (6 O, was 5 O) 3.51 -317 -306 -303 -322 0.97", "O 80 (In3Zn) 3.54 2.86 2.83 -2.58 3.06 0.94", "O 132 (InGaZn2) 3.59 2.71 2.81 2.64 2.95 0.63", "In 4 (6 O) 3.59 186 179 175 188 0.40", "O 130 (In2GaZn) 3.73 2.68 2.60 2.48 2.75 0.31", "Ga 34 (4 O) 3.79 -12.9 -11.1 -11.1 -11.6 0.94", "In 9 (6 O) 3.81 -121 97 95 103 0.55", "O 105 (Ga2Zn) 3.89 4.27 3.88 3.59 4.04 0.81", "Zn 70 (4 O) 3.92 -17.5 -17.7 -17.9 -18.4 0.17"]}, "run_times": ["r²SCAN ground state, with core levels and field gradients, in VASP, 2 runs (168 to 169 atoms): 425 to 766 s each on 16 vCPUs (Intel Xeon).", "LAK ground state, with core levels and field gradients, in VASP (169 atoms): 1,035 s on 16 vCPUs (AMD EPYC).", "HSE06 ground state, with core levels and field gradients, in VASP (169 atoms): 2,973 s on 16 vCPUs (Intel Xeon)."]}